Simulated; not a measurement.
{"formula": "Au2SiS3", "space_group": "Cmc2_1", "property": "electric field gradients and quadrupole couplings", "method": {"name": "r²SCAN+rVV10", "program": "dft", "known_error": "These runs use's own PAW data, which differ from the ground state's."}, "notes": ["The gradients are for atoms at rest. Vzz is the tensor's principal value of largest size. A coupling is the size of eQVzz/h, for the isotope's tabulated quadrupole moment Q (Stone, IAEA, INDC(NDS)-0833, 2021). A site's number counts its element's sites in the structure's order.", "Spin–orbit coupling is left out, which can move the gradients at and beside Au. In our tests it moved some heavy elements' by next to nothing, and Bi's in Bi₂Se₃ by over half.", "The remaining notes are on the crystal's structure and ground state.", "The gap in r²SCAN+rVV10 is typically 20 to 30% too narrow, by our tests.", "With spin–orbit coupling a gap in r²SCAN+rVV10 is usually too narrow, so it needn't be nearer the real one than the gap without."], "caution": "Some of these results are doubtful; see the notes after them.", "values": {"sites": {"Au": {"Vzz_1e21_V_per_m2": -40.1, "asymmetry": 0.39, "Vzz_axis": "towards a neighbouring S", "isotope": "197Au", "quadrupole_coupling_size_MHz": 531, "highest_NQR_line_MHz": 272}, "Si": {"Vzz_1e21_V_per_m2": 1.57, "asymmetry": 0.72}, "S1": {"Vzz_1e21_V_per_m2": -14.3, "asymmetry": 0.83, "isotope": "33S", "quadrupole_coupling_size_MHz": 24.0, "highest_NQR_line_MHz": 13.3}, "S2": {"Vzz_1e21_V_per_m2": 8.9, "asymmetry": 0.43, "isotope": "33S", "quadrupole_coupling_size_MHz": 14.9, "highest_NQR_line_MHz": 7.69}}}, "structure": {"cell": {"a": 11.635, "b": 7.799, "c": 5.9}, "sites": [["Au", "8b", 0.1338, 0.0064, 0], ["Si", "4a", 0, 0.3621, 0.3359], ["S", "4a", 0, 0.3838, 0.7034], ["S", "8b", 0.1561, 0.2297, 0.2591]], "relaxed_in": "r²SCAN+rVV10", "starting_structure": "a calculated one from the Alexandria database"}, "ground_state": {"method": "r²SCAN+rVV10", "program": "dft", "energy_above_hull_meV_per_atom": 67, "magnetic_order": "none"}, "notes_on_the_results": {"notes": ["By Löwdin's projections in the DFT code, Au's d orbitals hold 9.71 electrons, and dxy + dx²−y² − (dxz + dyz)/2 − dz² is +0.21, with z along the axis of Vzz. These counts move charge from anions to cations, so they compare only between sites with like neighbours, and to about 0.03 electron. A positive imbalance makes Vzz more positive, but uneven p orbitals, which aren't counted, often outweigh it.", "The gradient at Au is less sure than the known error says. Those of linear gold(I) were 11 to 38% too small, and those of square-planar gold(III) up to 1.9 mm/s off, most of all where the measured one is near zero.", "Where the asymmetry is near 1, Vzz's sign and axis say little.", "The remaining notes are on the crystal's structure and ground state.", "Another structure of this formula, one built by analogy with a form of Ag₂SiS₃, in space group Pnnm, lies 7 meV per atom below the crystal."]}, "run_times": {"this_property": ["r²SCAN+rVV10 single point with electric field gradients (12 atoms, 160 k-points): 20 s on 4 vCPUs (Intel Xeon).", "r²SCAN+rVV10 single point (12 atoms, 160 k-points): 32 s on 4 vCPUs (AMD EPYC).", "Together these used 3.5 vCPU-minutes."]}}